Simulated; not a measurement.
{"formula": "La2CrSi2", "space_group": "C2/m", "property": "magnetocrystalline anisotropy and orbital moments", "method": {"name": "r²SCAN with spin–orbit coupling, in the projected form, by second variation, summed by tetrahedra", "program": "dft", "known_error": "On 20 ferromagnetic metals in our tests, given their measured structures and orders, it had the measured easy direction for 16 and the anisotropy constant within a factor of two for 10, but another order can reverse its sign. r²SCAN has no unique form for spins that can tilt. On 60 random magnets with small cells, in the DFT code but with smearing, older PAW data and coarser k-meshes, the spin–orbit part in its multicollinear form, which we trust less, differed from the projected form's by a median of 21%, and had the other sign for 6. In the projected form, second variation came within 10% of self-consistent runs for 56 of the 58 of those that had both."}, "notes": ["These values belong to the calculated collinear order, which may well not be the real one, and another order would have others.", "In the calculated order, spins are opposed in all of the Cr–Cr pairs at 3.23 Å and in none at 4.45 Å. The real crystal's pattern can be another.", "The anisotropy is for 0 K, and includes the dipolar energy. We haven't tested the orbital moments against measurements.", "An element's sites are numbered as they come in the structure.", "The remaining notes are on the crystal's structure and ground state.", "r²SCAN puts the magnetic metals Cr, Fe and Co too low in energy beside many of their compounds, so one that has been made can seem unstable, most of all where that element is among its competing phases.", "r²SCAN can give a metal moments that are too large, or that the real one lacks, and can choose the wrong order."], "values": {"anisotropy_constant_MJ_per_m3": 0.068, "anisotropy_energy_meV_per_magnetic_atom": 0.05, "easy_axis": "b", "hard_axis": "[0.64 0 1]", "direction_is_clear_of_the_k_point_error": true, "orbital_moments_μB": {"spins along b": {"La1": -0.003, "La2": 0.013, "Cr": -0.031, "Si1": 0.002}, "spins along [1 0 −0.30]": {"La1": -0.005, "La2": 0.0, "Cr": -0.026, "Si1": -0.001}}}, "structure": {"cell": {"a": 11.358, "b": 4.452, "c": 10.744, "beta": 119.7}, "sites": [["La", "4i", 0.0037, 0, 0.1802], ["La", "4i", 0.1918, 0, 0.6045], ["Cr", "4i", 0.2722, 0, 0.1185], ["Si", "4i", 0.3697, 0, 0.9433], ["Si", "4i", 0.5, 0, 0.3855]], "relaxed_in": "r²SCAN", "starting_structure": "a calculated one from the Alexandria database"}, "ground_state": {"method": "r²SCAN", "program": "dft", "energy_above_hull_meV_per_atom": 27, "magnetic_order": "antiferromagnetic"}, "notes_on_the_results": {"notes": ["Spin–orbit coupling is added to the collinear state by second variation. In r²SCAN the spin moments within atomic spheres are La1 ±0.08, Cr ±3.45, Si2 ±0.04 μB.", "The easiest direction is b. Spins along [1 0 −0.30] cost 0.050 meV per magnetic atom more, and along [0.64 0 1], the hardest, 0.305. The barrier between the first two is K = 0.068 MJ/m³, to within about 0.021 from the k-points and how they are summed.", "In meV per magnetic atom, the energy along [1 0 −0.30] less that along b is made of +0.059 from spin–orbit coupling in second variation with smearing, −0.003 from removing the smearing and −0.006 from the dipolar fields between the atoms (without a sample's shape). Half the change in each element's spin–orbit energy is La +0.002, Cr +0.046, Si +0.010. That splits what two elements cause together equally between them, and would add up to the first part if second order were exact.", "Orbital moments are means over a site's atoms, projected on orthogonalised (Löwdin) atomic orbitals, in second variation, and positive where parallel to the atom's spin.", "The dipolar part is summed over the spin density of the run without spin–orbit coupling. It leaves out each atom's field on itself, taking an atom to be all the points that lie nearest to it. With touching spheres as the atoms, it would be −0.007 meV per magnetic atom, in place of −0.006.", "In its projected form, r²SCAN sees the spin density only along the direction that is being tested, so a tilt of the spins away from that direction has no exchange field.", "The finest k-mesh has 1,800 points. The directions' energies are summed on it by tetrahedra, which have no smearing but converge more slowly with the k-mesh. The density, the spin and orbital moments and the elements' shares have a Gaussian smearing of 0.1 eV. The PAW data and the cutoff, of 528 eV, are the defaults of the DFT code."]}, "run_times": {"this_property": ["r²SCAN single point (10 atoms, 225 k-points, spin-polarised): 2.2 min on 8 vCPUs (Intel Xeon).", "NumPy and SciPy, dipolar sum over the spin density: 9 s on 8 vCPUs (Intel Xeon).", "r²SCAN single point with force-theorem magnetic anisotropy, continued from the converged state (10 atoms, 225 k-points, 1,800-point k-mesh for the non-self-consistent bands, spin-polarised): 11 min on 8 vCPUs (Intel Xeon).", "Together these used 1.8 vCPU-hours."]}}